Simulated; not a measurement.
{"film": "Ni", "face": "Ni(111)", "precursor": "Ni(acac)2", "co_reactants": ["AlH3(N(CH3)3)"], "abbreviations": {"Hacac": "acetylacetone (enol), C5H8O2", "acac": "acetylacetonate, C5H7O2"}, "about": "A calculated cycle of thermal atomic layer deposition (ALD), in growth on one face of the film itself, so it says nothing of nucleation on another material. Its values are calculated, and use a measurement only where they say so. The precursor and the process may never have been tried, and volatility wasn't calculated. * marks an adsorbed species, (g) a gas and (s) a solid. Formulas show which atoms are joined, and no multiple bonds.", "caveat": "In rev-vdW-DF2's tests of this slab with Cl, CO and an adatom, a finer k-mesh than the energies' moved an energy of adsorption by up to 0.01 eV (0.8%), a wider cell (where the site was the same) by 0.007 eV (0.4%), and more held layers by 0.01 eV (0.6%), where the percentages are of those energies' mean size. r²SCAN+rVV10 makes the clean slab a stronger magnet than rev-vdW-DF2 does (0.81 μB an atom against 0.65), and can stand apart on it: counted from CH₄ and H₂, it puts a C atom 0.48 eV higher, against at most 0.13 on the pure metals without spin.", "series": ["Thermal ALD on Ni(111) with AlH3(N(CH3)3), in which the metal's precursor changes", "Thermal ALD on Ni(111) from Ni(acac)2, in which the co-reactant changes", "Thermal ALD from Ni(acac)2 and AlH3(N(CH3)3), in which the film or its face changes"], "conditions": "Ni(acac)2 at 10 Pa for 2 s, then AlH3(N(CH3)3) at 100 Pa for 10 s, each followed by 5 s in vacuum.", "method": {"slab": "The slab was cut from the crystal at rev-vdW-DF2's lattice (a = 3.497 Å), and is 6.1 Å thick, with its lowest 50% of atoms held. It's a magnet in rev-vdW-DF2, with up to 0.7 μB on an atom, and the learned potentials that proposed its structures take no spin.", "dft": "Plane-wave PAW DFT in our DFT code. Each adsorbed fragment and each step was calculated alone on a slab about 11 to 14 Å wide. Learned potentials proposed poses and paths, and rev-vdW-DF2 gave the structures and the adsorbates' harmonic vibrations. r²SCAN+rVV10, optB88-vdW and RPBE are single points on those. optB88-vdW is close kin to rev-vdW-DF2, so their agreement shows little. RPBE has no dispersion, and can leave a molecule unbound on those structures, which acts as a false barrier to its landing, so its kinetics means little for bulky precursors.", "network": "The steps were listed by rule: the loss of each ligand, the scissions of small fragments, chosen transfers of H and of ligands, and the ways to volatile products. A step outside that list may be faster. A metal complex or silane that any of our cycles doses is taken only in the pose in which it lands, even where a step makes it on the face. Some have a form that is lower by 0.2 to about 2 eV, so such a step can be far too slow. A larger ligand breaks down only by the one or two routes that a rough search with the learned potential PET-MAD found easiest, and takes H in one order. That choice matters: for one Ru precursor, adding other cycles' carbon fragments cut the growth 7 to 600 times, and the precursor's own deposition thousands of times. The co-reactant by itself runs on all this cycle's steps, which depend on the precursor's ligands, so its own deposit, and whether growth counts as self-limited, can differ greatly between cycles on one face.", "rates": "Harmonic transition-state theory, on the adsorbates' own modes less a saddle's lowest, with those under 50 cm⁻¹ raised to that, and ideal gases with their full entropy. There's no tunnelling, and equivalent paths count once. Diffusion and a molecule's landing in its adsorbed state are assumed to have no barrier. An atom joins or leaves a solid, with no barrier, as a bare adatom. On a flat face a lone one usually lies well above the solid, so the last ligand may leave more easily at a real step or island. A metal atom can also do so with one of the face's O, as at a kink, and in a further run with one halogen. Either can give etching, which may or may not be real. Where DFT's layers of a compound film's own elements, or of Al or Zn, gather into islands, atoms also pass straight between those and the solids, which can speed etching as well as growth, though a step's values are a lone adatom's. Other atoms first have to leave theirs.", "simulation": "Our own mean-field rate equations, with 15 sites a nm² and nothing fitted to measurements, ran from the clean face for up to 100 cycles. Residues can go on building up for thousands, so even a growth that isn't marked as still changing may later fall, or stop. By-products never return, one with a metal, Si or B but no C or H leaves no faster than its vapour pressure in that functional allows (where it isn't also a reactant, and the calculated solids and 100 Pa of O2 can make it up; RPBE's is often many powers of ten above the others', and can give false etching), and the face keeps its structure. In a cycle, residues stay on top and block the face, and a solid that their chemical potentials favour is only noted. The precursor was also run by itself, on the steps that all its cycles on this face share, and once more with its metal's carbides, nitrides, oxides and phosphides free to grow and one atomic layer of the film within reach. Any carbon of its own can also become graphite, with no barrier, in a third such run, and in no other. In those three its own O, and its N except on a nitride, are crowded as its other fragments are. No other solid has a surface of its own, so the model can miss the growth of an oxide that ends a real window. The cycles ended sooner only where they repeated exactly, or were very slow to integrate. Any others are marked as still changing if their deposit varied by over 5% plus 0.005 atoms a nm² in the last 30, unless they swing. A swing's mean can depend on the time steps. Bare foreign adatoms that are under 1e-20 a site name no solid, unless the face also holds islands of them, or bare carbon chains.", "crowding": "A fragment's binding weakens as in DFT's layers of it, or of one with the same two or more atoms other than H, and steeply beyond the densest, which a small cell can make too sharp for a large ligand. Any other, and NH3, is raised by the layer's spreading pressure times its van der Waals footprint, and if it's volatile by at most its binding. Any attraction in DFT's layers is left out, unless single atoms gather into islands. A gas with a calculated vapour pressure counts as volatile above 1e-4 Pa, a sharp switch that can itself start or stop the growth. Only this cycle's own layers lend their curves, so another cycle on this face may crowd the same fragment differently. A molecule that may lie on top of the layer takes almost no room, so one that evaporates slowly can pile up past a layer. A metal complex's saddle is raised as its reactants are, and any other by the mean of its two sides. There are no hydrogen bonds between unlike species, so NH3 and H2O are hindered too much. In 5678 of our rev-vdW-DF2 calculations of a fragment or a saddle in a layer of another, made after this rule was chosen, the mean rise was 0.52 eV, and 0.80 eV by this rule, whose mean error was 0.50 eV (77% of the rises' mean size). 40% of those layers were of O, CO, Cl or F, and 75% on pure metals. A full layer can jam, since a step's products need their whole size in it, which can give a false lack of growth. Growth can be very sensitive to those sizes: making one residue 7% smaller cut one cycle's a hundredfold, and giving fragments that differ only in H their own sizes, in place of one, moved some onsets by over 200 K, in several functionals alike. The model also assumes that H crowds only H, that bare metal atoms crowd only each other, that a co-reactant's own O, N, halogen, Si, B, Al or Zn species crowd only each other (but for O beside a halide or oxide precursor), and that all the rest crowd each other. In DFT's layers those groups do crowd each other. The assumption stands in for a real layer's defects and for reactions on top of it, so the groups' amounts can add up to more than a real face holds. One further run has a single group. Where a layer was calculated in two cells, and its lone fragment binds more strongly in the wider one than in the narrower, that gain is left out, as is any smaller repulsion. Once off its Al, the alane's amine is crowded with the precursor's residues, on its own layer's curve, but is raised by at most its binding."}, "checks_against_measurements": ["This model missed our pass mark against published processes (70% of each outcome right, and temperatures within 50 K, better than guessing their median and 75% in order). So did an earlier version, whose cases guided its changes. It ran at its own doses, on flat faces, and is fitted to no case, but wasn't built blind to any. Growth counted, self-limited or not, at any temperature that the paper tried, unless one foreign solid stayed favoured. The figures are rev-vdW-DF2's. Its new cases are too few for a pass. Of 6 processes that grew the metal, it grew it in 3, but all of those are just old cases with one more dose. In 6 that grew an oxide or a nitride, it grew no metal, but nothing else either. For 7 precursors, its temperatures of decomposition were a mean 219 K from the published ones (42% of the absolute temperature; +162 K with its sign), or 120 K (23%; +40 K) if their carbon can become graphite, against 85 K for guessing their median. Many of the published ones are only upper bounds, and one is disputed. On the old cases, which are no test of the changes, it grew the metal in 19 of the 24 that did (RPBE in 4, and rev-vdW-DF2 in 2 if every adsorbate crowds every other), and wrongly in 3 of the 11 that didn't. It was off by 78 K (16%; +58 K) in 18 lowest reported temperatures of growth, against 47 K for guessing, and by 267 K (50%; +255 K) in 8 of decomposition, or 126 K (24%; +37 K) with graphite, against 86 K. Temperatures outside 50 to 650 °C count as those ends, and without graphite 9 of the 15 precursors didn't decompose below 650 °C. Most of the processes that grew the metal burn the ligands of Ru, Rh or Ir, and none confirms the model's growth from a chloride, or of a silicide or an aluminide.", "The model also missed our pass mark on published processes for Co, Cu, Ni, Pt, W and four nitrides, with no silicide or aluminide among them. They were listed beforehand, but the model was then changed after runs on closely related cycles, and a few weren't calculated. In rev-vdW-DF2 it grew the metal in 13 of 15 that did (7 if every adsorbate crowds every other, and 4 in RPBE), though two of those were only a Cu precursor's own decomposition. The count stayed at 13 until more of nitrogen's steps were added, which made it 14, but that came after these results had been seen, so the gain is no test. It grew the metal in just 2 of 12 more that had been set aside as poorer tests. It grew a conducting nitride in 2 of 10 that did, and only from 450 °C. Of 28 that gave an oxide, another nitride or nothing, it wrongly grew the conductor in 11 (4 with that crowding), and nothing in 14. With O₂ or O₃ as the only co-reactant, all 12 processes of Co, Cu, Ni and W really gave oxides, but it gave the metal in 7. It was off by a mean 122 K (23% of the absolute temperature; +89 K with its sign) in 11 lowest reported temperatures of growth, most of all on the nitrides, against 79 K for guessing their median. In 11 temperatures of decomposition, many only bounds and none on Cu or Ni, it was off by 264 K (51%; +264 K), or 135 K (26%; +84 K) with graphite, against 66 K. Those figures count as 650 °C the 2 that didn't grow below that, and the 7 that didn't decompose (1 with graphite).", "Against the tabulated enthalpies of 26 whole reactions of 12 precursors (halides, carbonyls and RuO₄), for each molecule of precursor, the mean absolute error was 1.57 eV (47% of the mean size) in rev-vdW-DF2, 1.59 (47%) in r²SCAN+rVV10, 1.94 (57%) in optB88-vdW and 1.76 (52%) in RPBE. Every one was too far uphill in every method, so the methods' spread doesn't show this error. VASP repeated three of them in all but RPBE, and was a further 0.05 to 0.36 eV uphill (2% to 13% of the error). In rev-vdW-DF2, 93 differences between them of over 0.3 eV (5.1 on average) were 15% off, and 95% had the right sign. So rev-vdW-DF2 missed our pass mark (0.5 eV and 15%). For 3 that burn two precursors' ligands, the mean absolute error was 5.53 eV (8.9% of the mean size) in rev-vdW-DF2, 4.46 (7.1%) in r²SCAN+rVV10, 5.67 (9.1%) in optB88-vdW and 4.88 (7.8%) in RPBE. So rev-vdW-DF2 missed our pass mark (the same).", "Against 15 barriers of small molecules on Ru, Rh, Ir and NiAl, derived from measurements (three are those of functionals that match molecular beams, one of them RPBE), the mean absolute error was 0.41 eV (46% of the mean size) in rev-vdW-DF2, 0.50 (55%) in r²SCAN+rVV10, 0.35 (39%) in optB88-vdW and 0.16 (18%) in RPBE. On average rev-vdW-DF2 put the 7 from the gas 0.56 eV (77%) too low, the 5 splittings on the surface 0.29 eV (31%) too low and the 3 recombinations 0.28 eV (22%) too high. In rev-vdW-DF2, 29 differences between them of over 0.2 eV (0.87 on average) were 58% off, and 86% had the right sign. So rev-vdW-DF2 missed our pass mark (0.2 eV and 25%, with differences under 50% off and 85% right in sign). RPBE met it. Trends between faces are barely tested. No measured case had a halogen, a precursor or a large ligand, or was on Mo or a silicide.", "Against 9 binding energies of H, O and small molecules on Ru, Rh and Ir, derived from measurements, the mean absolute error was 0.33 eV (29% of the mean size) in rev-vdW-DF2, 0.49 (43%) in r²SCAN+rVV10, 0.33 (29%) in optB88-vdW and 0.29 (25%) in RPBE. In rev-vdW-DF2, all of them were too strong. RPBE's error is mostly that of NH₃ and two alkanes, which it binds too weakly or not at all. In rev-vdW-DF2, 7 differences between them of over 0.2 eV (0.61 on average) were 25% off, and 100% had the right sign. So rev-vdW-DF2 missed our pass mark (0.2 eV and 25%, with differences under 50% off and 85% right in sign). Trends between faces are barely tested. No measured case had a halogen, a precursor or a large ligand, or was on Mo or a compound."], "this_network": {"fragments": 87, "steps": {"with a saddle": 129, "with no saddle on their lowest proposed path": 2, "with an estimated top": 2, "dropped, since a fragment of theirs falls apart by itself": 1, "left out for want of a value": 1}, "layers": 19, "left_out": ["AlH2(acac)* → AlH2* + acac*"]}, "how_steps_are_given": "Each functional's list is the reaction energy and the barrier (electronic, in eV), and log10 of the rate constant per second at 200, 300 and 400 °C. All are for the bare face, and count from reactants that lie apart, so crowding changes them. A rate is the constant times each reactant's coverage, and a landing's is for one site at its dose's pressure. The bonds and the prefactor are rev-vdW-DF2's, and the prefactor goes with the electronic barrier at 300 °C. The lists of fastest steps rank only scissions, chosen transfers and desorption, and not additions or most other reverse steps, which may be faster.", "cycle": {"simulation": "rev-vdW-DF2's at 225 °C", "outcome": "the cycles deposit an excess of the co-reactant's metal, off the film's composition, with solid Al2O3 favoured; the co-reactant by itself, from the clean face, goes on depositing its own metal", "its last cycle's balance for each Ni atom, to two figures, without traces but with side reactions, which an endless supply of gas can make huge": "Ni(acac)2(g) + 2.1e+06 AlH3(N(CH3)3)(g) → 2.1e+06 Al(s) + Ni(s) + 2.1e+06 N(CH3)3(g) + 5.2 C2H4(g) + 2.3 HCN(g) + 3.9 CO(g) + 3.1e+06 H2(g) + 0.21 CH4(g)", "route": "One closed route along that cycle's net flows, for one unit of Ni. Others run beside it, so its net reaction needn't be the balance. On balance this route takes up no AlH3(N(CH3)3).", "net": {"reaction": "Ni(acac)2(g) → Ni(s) + 3 C2H4(g) + 4 CO(g) + H2(g)", "electronic energy, and free energy at 200, 300 and 400 °C with each gas at 1 bar, in eV": {"rev-vdW-DF2": [6.92, 0.99, -0.09, -1.16], "r²SCAN+rVV10": [7.72, 1.79, 0.71, -0.37], "optB88-vdW": [6.69, 0.76, -0.32, -1.4], "RPBE": [5.3, -0.63, -1.72, -2.79]}, "agreement": "The functionals disagree on the sign at 300 °C, where they differ by up to 2.43 eV, or 342% of its mean size.", "by_other_methods": {"about": "Enthalpy at 298 K, partly from measurement. The gases and the solid's free atoms are in each method, in Gaussians, with rev-vdW-DF2's vibrations. The atoms condense by their elements' measured enthalpies of sublimation (CRC Handbook, 2000), and a compound forms from its elements in rev-vdW-DF2. It has no spin–orbit coupling, whose lowering of a heavy atom would put deposition further downhill. No rate or simulation uses it. Against the tabulated enthalpies of 12 reductions of gaseous halides and oxides by H₂, the mean absolute error was 0.46 eV (20% of the mean size) in ωB97M-V, 0.55 (23%) in ωB97M(2) and 0.35 (15%) in CCSD(T). So ωB97M-V missed our pass mark (0.5 eV and 15%). On the 26 reactions by which the slabs' methods were checked, the mean absolute error was 0.72 eV (21% of the mean size) in ωB97M-V, 0.85 (25%) in ωB97M(2) and 0.32 (9.4%) in CCSD(T). On the 3 that burn ligands, the mean absolute error was 1.68 eV (2.7% of the mean size) in ωB97M-V, 1.68 (2.7%) in ωB97M(2) and 0.32 (2.1%) in CCSD(T) (on the 1 that gave a value). No scored case had Rh or Ir. The double hybrid ωB97M(2) can break down on Ni and Co complexes: it gives 4.0 eV for Ni(CO)4 → Ni + 4 CO, over twice CCSD(T)'s 1.9. No scored case had Co.", "enthalpy_at_25_°C_eV": {"CCSD(T)": 4.68, "ωB97M-V": 4.71, "ωB97M(2)": 5.27}}}, "doses": [{"dose": "Ni(acac)2", "sum": "9 Al(s) + Ni(acac)2(g) → Ni(s) + 9 AlH* + 4 CO(g) + H2(g) + 3 CHC*", "steps": [{"step": "Ni(acac)2(g) → Ni(acac)2*", "rev-vdW-DF2": [-2.17, 0.0, 3.7, 3.7, 3.6], "r²SCAN+rVV10": [-2.93, 0.0, 3.7, 3.7, 3.6], "optB88-vdW": [-2.18, 0.0, 3.7, 3.7, 3.6], "RPBE": [1.53, 1.53, -20.2, -17.4, -15.4]}, {"step": "Ni(acac)2* → Ni(CH3C(O)CHC(CH2)O)(acac)* + H*", "rev-vdW-DF2": [-0.3, 0.44, 10.3, 10.9, 11.4], "r²SCAN+rVV10": [-0.62, 0.17, 13.0, 13.1, 13.1], "optB88-vdW": [-0.28, 0.49, 9.8, 10.5, 11.0], "RPBE": [-0.27, 0.43, 10.5, 11.1, 11.5], "bonds_at_the_saddle": "C–H 1.45 Å", "log10_prefactor": 14.8}, {"step": "Ni(CH3C(O)CHC(CH2)O)(acac)* → Ni(acac)* + CH3C(O)CHC(CH2)O*", "rev-vdW-DF2": [0.56, 0.98, 3.1, 5.0, 6.2], "r²SCAN+rVV10": [0.72, 1.06, 2.3, 4.2, 5.6], "optB88-vdW": [0.54, 0.96, 3.4, 5.2, 6.4], "RPBE": [-0.55, 0.63, 6.8, 8.0, 8.8], "bonds_at_the_saddle": "Ni–O 2.53 Å", "log10_prefactor": 13.6}, {"step": "Ni(acac)* → Ni(CH3C(O)CHC(CH2)O)* + H*", "rev-vdW-DF2": [-0.26, 0.46, 8.8, 9.4, 9.8], "r²SCAN+rVV10": [-0.41, 0.36, 9.8, 10.2, 10.5], "optB88-vdW": [-0.16, 0.6, 7.3, 8.1, 8.7], "RPBE": [0.6, 1.32, -0.3, 1.8, 3.3], "bonds_at_the_saddle": "C–H 1.45 Å", "log10_prefactor": 13.4}, {"step": "Ni(CH3C(O)CHC(CH2)O)* → Ni* + CH3C(O)CHC(CH2)O*", "rev-vdW-DF2": [0.57, 0.85, 4.1, 5.7, 6.8], "r²SCAN+rVV10": [0.6, 0.94, 3.2, 4.9, 6.1], "optB88-vdW": [0.65, 0.84, 4.2, 5.8, 6.8], "RPBE": [0.79, 0.92, 3.3, 5.0, 6.2], "bonds_at_the_saddle": "Ni–O 2.52 Å", "log10_prefactor": 13.1}, {"step": "CH3C(O)CHC(CH2)O* → CH2C(O)CHC(CH2)O* + H*", "times": "2", "rev-vdW-DF2": [-0.03, 0.59, 7.7, 8.6, 9.2], "r²SCAN+rVV10": [-0.01, 0.77, 5.8, 7.0, 7.9], "optB88-vdW": [0.06, 0.66, 7.0, 8.0, 8.7], "RPBE": [0.25, 0.73, 6.3, 7.4, 8.2], "bonds_at_the_saddle": "C–H 1.47 Å", "log10_prefactor": 13.8}, {"step": "CH2C(O)CHC(CH2)O* → CH2C(O)CHCO* + CH2*", "times": "2", "rev-vdW-DF2": [0.37, 0.98, 4.1, 5.8, 7.0], "r²SCAN+rVV10": [0.48, 1.06, 3.2, 5.1, 6.4], "optB88-vdW": [0.49, 1.02, 3.7, 5.4, 6.7], "RPBE": [0.43, 0.96, 4.3, 5.9, 7.1], "bonds_at_the_saddle": "C–C 2.04 Å", "log10_prefactor": 14.4}, {"step": "CH2C(O)CHCO* → CH2C(CH)O* + CO*", "times": "2", "rev-vdW-DF2": [-0.39, 0.61, 7.4, 8.5, 9.2], "r²SCAN+rVV10": [-0.12, 0.84, 4.9, 6.4, 7.5], "optB88-vdW": [-0.4, 0.62, 7.3, 8.4, 9.2], "RPBE": [-0.54, 0.52, 8.3, 9.2, 9.9], "bonds_at_the_saddle": "C–C 1.86 Å", "log10_prefactor": 13.8}, {"step": "CH2C(CH)O* → CH2CO* + CH*", "times": "2", "rev-vdW-DF2": [-0.19, 0.53, 8.0, 9.0, 9.7], "r²SCAN+rVV10": [0.01, 0.6, 7.3, 8.4, 9.2], "optB88-vdW": [-0.16, 0.54, 7.9, 8.9, 9.6], "RPBE": [-0.27, 0.49, 8.5, 9.4, 10.0], "bonds_at_the_saddle": "C–C 1.92 Å", "log10_prefactor": 13.7}, {"step": "CH2CO* → CHCO* + H*", "times": "2", "rev-vdW-DF2": [-0.42, 0.43, 10.0, 10.6, 11.0], "r²SCAN+rVV10": [-0.39, 0.49, 9.4, 10.1, 10.6], "optB88-vdW": [-0.33, 0.55, 8.8, 9.6, 10.2], "RPBE": [-0.35, 0.49, 9.4, 10.0, 10.5], "bonds_at_the_saddle": "C–H 1.39 Å", "log10_prefactor": 14.4}, {"step": "CHCO* → CO* + CH*", "times": "2", "rev-vdW-DF2": [-0.83, 0.31, 10.2, 10.8, 11.2], "r²SCAN+rVV10": [-0.58, 0.49, 8.3, 9.2, 9.8], "optB88-vdW": [-0.88, 0.3, 10.3, 10.9, 11.2], "RPBE": [-0.91, 0.24, 10.9, 11.4, 11.7], "bonds_at_the_saddle": "C–C 1.80 Å", "log10_prefactor": 13.5}, {"step": "CO* → CO(g)", "times": "4", "rev-vdW-DF2": [2.01, 2.01, -4.7, -1.1, 1.4], "r²SCAN+rVV10": [2.03, 2.03, -4.9, -1.3, 1.2], "optB88-vdW": [1.93, 1.93, -3.9, -0.4, 2.0], "RPBE": [1.48, 1.48, 1.0, 3.6, 5.4], "log10_prefactor": 16.5}, {"step": "CH2* → CH* + H*", "times": "2", "rev-vdW-DF2": [-0.38, 0.29, 10.8, 11.2, 11.5], "r²SCAN+rVV10": [-0.29, 0.35, 10.0, 10.6, 11.0], "optB88-vdW": [-0.36, 0.31, 10.5, 10.9, 11.3], "RPBE": [-0.33, 0.32, 10.4, 10.9, 11.3], "bonds_at_the_saddle": "C–H 1.67 Å", "log10_prefactor": 13.7}, {"step": "Al(s) → Al*", "times": "9", "reaction_energy_eV": {"rev-vdW-DF2": -0.64, "r²SCAN+rVV10": -0.38, "optB88-vdW": -0.73, "RPBE": -0.31}}, {"step": "2 CH* → C2H2*", "times": "3", "rev-vdW-DF2": [-0.32, 0.75, 5.0, 6.5, 7.4], "r²SCAN+rVV10": [-0.52, 0.66, 6.0, 7.3, 8.1], "optB88-vdW": [-0.28, 0.78, 4.6, 6.1, 7.2], "RPBE": [-0.31, 0.78, 4.7, 6.2, 7.2], "bonds_at_the_saddle": "C–C 1.90 Å", "log10_prefactor": 13.0}, {"step": "C2H2* → CHC* + H*", "times": "3", "rev-vdW-DF2": [0.31, 1.13, 2.9, 4.8, 6.1], "r²SCAN+rVV10": [0.29, 1.13, 2.9, 4.8, 6.2], "optB88-vdW": [0.34, 1.17, 2.4, 4.4, 5.8], "RPBE": [0.39, 1.24, 1.7, 3.9, 5.3], "bonds_at_the_saddle": "C–H 1.77 Å", "log10_prefactor": 14.7}, {"step": "Al* + H* → AlH*", "times": "9", "rev-vdW-DF2": [0.13, 0.85, 4.4, 5.9, 7.1], "r²SCAN+rVV10": [0.08, 0.79, 5.0, 6.5, 7.5], "optB88-vdW": [0.07, 0.81, 4.8, 6.3, 7.4], "RPBE": [-0.05, 0.77, 5.3, 6.7, 7.7], "bonds_at_the_saddle": "Al–H 1.64 Å", "log10_prefactor": 13.5}, {"step": "2 H* → H2*, with no saddle by assumption", "note": "Many starts of H2* fell apart as they relaxed on the learned potential PET-MAD, so the simulation lets it split and rejoin with no saddle, beside any path that has one. DFT didn't test that.", "reaction_energy_eV": {"rev-vdW-DF2": 0.82, "r²SCAN+rVV10": 0.85, "optB88-vdW": 0.79, "RPBE": 0.76}}, {"step": "H2* → H2(g)", "rev-vdW-DF2": [0.26, 0.26, 11.8, 12.2, 12.4], "r²SCAN+rVV10": [0.35, 0.35, 10.9, 11.4, 11.7], "optB88-vdW": [0.2, 0.2, 12.5, 12.7, 12.9], "RPBE": [0.0, 0.0, 13.0, 13.1, 13.1], "log10_prefactor": 14.4}, {"step": "Ni* → Ni(s)", "reaction_energy_eV": {"rev-vdW-DF2": -1.17, "r²SCAN+rVV10": -1.26, "optB88-vdW": -1.11, "RPBE": -1.05}}]}, {"dose": "AlH3(N(CH3)3)", "sum": "9 AlH* + 3 CHC* → 9 Al(s) + 3 C2H4(g)", "steps": [{"step": "AlH* → Al* + H*", "times": "9", "rev-vdW-DF2": [-0.13, 0.73, 5.4, 6.7, 7.6], "r²SCAN+rVV10": [-0.08, 0.71, 5.5, 6.8, 7.7], "optB88-vdW": [-0.07, 0.74, 5.2, 6.5, 7.5], "RPBE": [0.05, 0.82, 4.4, 5.9, 6.9], "bonds_at_the_saddle": "Al–H 1.64 Å", "log10_prefactor": 13.1}, {"step": "CHC* + H* → C2H2*", "times": "3", "rev-vdW-DF2": [-0.31, 0.82, 5.1, 6.6, 7.7], "r²SCAN+rVV10": [-0.29, 0.84, 4.9, 6.5, 7.6], "optB88-vdW": [-0.34, 0.83, 4.9, 6.5, 7.6], "RPBE": [-0.39, 0.85, 4.8, 6.3, 7.5], "bonds_at_the_saddle": "C–H 1.77 Å", "log10_prefactor": 13.8}, {"step": "C2H2* + H* → CH2CH*", "times": "3", "rev-vdW-DF2": [0.68, 0.93, 3.0, 4.7, 6.0], "r²SCAN+rVV10": [0.66, 0.91, 3.1, 4.8, 6.0], "optB88-vdW": [0.59, 0.93, 3.0, 4.7, 6.0], "RPBE": [0.53, 0.88, 3.4, 5.1, 6.3], "bonds_at_the_saddle": "C–H 1.27 Å", "log10_prefactor": 12.9}, {"step": "CH2CH* + H* → C2H4*", "times": "3", "rev-vdW-DF2": [-0.02, 0.58, 7.2, 8.3, 9.1], "r²SCAN+rVV10": [-0.04, 0.58, 7.2, 8.4, 9.1], "optB88-vdW": [-0.08, 0.58, 7.1, 8.3, 9.1], "RPBE": [-0.13, 0.57, 7.3, 8.4, 9.2], "bonds_at_the_saddle": "C–H 1.75 Å", "log10_prefactor": 13.4}, {"step": "C2H4* → C2H4(g)", "times": "3", "rev-vdW-DF2": [1.1, 1.1, 5.0, 7.0, 8.3], "r²SCAN+rVV10": [1.29, 1.29, 3.0, 5.3, 6.9], "optB88-vdW": [1.01, 1.01, 5.9, 7.8, 9.0], "RPBE": [0.24, 0.24, 13.0, 13.1, 13.1], "log10_prefactor": 16.7}, {"step": "Al* → Al(s)", "times": "9", "reaction_energy_eV": {"rev-vdW-DF2": 0.64, "r²SCAN+rVV10": 0.38, "optB88-vdW": 0.73, "RPBE": 0.31}}]}]}, "competing_reactions": {"fastest_steps_of_each_reactant_and_ligand": {"Ni(acac)2*": [{"step": "Ni(acac)2* → Ni(CH3C(O)CHC(CH2)O)(acac)* + H*", "values": "as above"}, {"step": "Ni(acac)2* → Ni(acac)* + acac*", "note": "Its lowest proposed path only rose, with no saddle, so the barrier is a lower bound for that path.", "rev-vdW-DF2": [0.31, 0.6, 7.4, 8.6, 9.4], "r²SCAN+rVV10": [0.21, 0.39, 9.7, 10.5, 11.1], "optB88-vdW": [0.26, 0.52, 8.3, 9.3, 10.0], "RPBE": [-0.87, 0.25, 11.2, 11.7, 12.1], "log10_prefactor": 13.9}, {"step": "Ni(acac)2* + H* → Ni(acac)* + Hacac*", "note": "Its top is the highest of several saddles.", "rev-vdW-DF2": [0.78, 1.18, 0.7, 3.1, 4.9], "r²SCAN+rVV10": [0.92, 1.28, -0.3, 2.3, 4.2], "optB88-vdW": [0.71, 1.09, 1.6, 3.9, 5.5], "RPBE": [-0.58, 0.56, 7.3, 8.6, 9.5], "bonds_at_the_saddle": "Ni–O 2.45 Å, O–H 0.99 Å", "log10_prefactor": 13.6}, {"step": "Ni(acac)2* → Ni(acac)2(g)", "rev-vdW-DF2": [2.17, 2.17, -2.7, 1.5, 4.3], "r²SCAN+rVV10": [2.93, 2.93, -10.7, -5.2, -1.3], "optB88-vdW": [2.18, 2.18, -2.7, 1.4, 4.3], "RPBE": [-1.53, 0.0, 13.0, 13.1, 13.1], "log10_prefactor": 20.6}], "AlH3(N(CH3)3)*": [{"step": "AlH3(N(CH3)3)* → AlH2(N(CH3)3)* + H*", "rev-vdW-DF2": [-0.25, 0.01, 13.0, 13.1, 13.1], "r²SCAN+rVV10": [-0.17, 0.03, 12.9, 12.9, 13.0], "optB88-vdW": [-0.24, 0.02, 13.0, 13.1, 13.1], "RPBE": [-0.21, 0.02, 13.0, 13.0, 13.1], "bonds_at_the_saddle": "Al–H 2.01 Å", "log10_prefactor": 13.2}, {"step": "AlH3(N(CH3)3)* → AlH(N(CH3)3)* + 2 H*, with no saddle by assumption", "note": "Many starts of AlH3(N(CH3)3)* fell apart as they relaxed on the learned potential PET-MAD, so the simulation lets it split and rejoin with no saddle, beside any path that has one. DFT didn't test that.", "reaction_energy_eV": {"rev-vdW-DF2": -0.46, "r²SCAN+rVV10": -0.29, "optB88-vdW": -0.41, "RPBE": -0.42}}, {"step": "AlH3(N(CH3)3)* → AlH3* + N(CH3)3*", "note": "Its lowest proposed path only rose, with no saddle, so the barrier is a lower bound for that path.", "rev-vdW-DF2": [0.74, 1.55, -2.1, 0.6, 2.6], "r²SCAN+rVV10": [0.76, 1.75, -4.2, -1.1, 1.2], "optB88-vdW": [0.7, 1.57, -2.3, 0.5, 2.5], "RPBE": [1.15, 1.15, 1.0, 3.1, 4.6], "log10_prefactor": 14.3}, {"step": "AlH3(N(CH3)3)* → AlH3(N(CH3)3)(g)", "rev-vdW-DF2": [2.93, 2.93, -13.6, -8.3, -4.6], "r²SCAN+rVV10": [3.25, 3.25, -17.0, -11.1, -7.0], "optB88-vdW": [2.79, 2.79, -12.1, -7.1, -3.5], "RPBE": [1.76, 1.76, -1.1, 2.1, 4.2], "log10_prefactor": 17.5}], "acac*": [{"step": "acac* → CH3C(O)CHC(CH2)O* + H*", "rev-vdW-DF2": [-0.05, 0.72, 7.3, 8.4, 9.2], "r²SCAN+rVV10": [-0.11, 0.85, 5.8, 7.2, 8.2], "optB88-vdW": [0.0, 0.74, 7.0, 8.2, 9.0], "RPBE": [0.05, 0.65, 7.9, 8.9, 9.7], "bonds_at_the_saddle": "C–H 1.47 Å", "log10_prefactor": 14.7}], "N(CH3)3*": [{"step": "N(CH3)3* → N(CH3)3(g)", "rev-vdW-DF2": [1.11, 1.11, 6.0, 7.8, 9.1], "r²SCAN+rVV10": [1.29, 1.29, 4.0, 6.2, 7.7], "optB88-vdW": [1.2, 1.2, 5.0, 7.0, 8.4], "RPBE": [0.0, 0.0, 13.0, 13.1, 13.1], "log10_prefactor": 17.6}, {"step": "N(CH3)3* → CH3N(CH2)CH3* + H*", "rev-vdW-DF2": [-0.05, 0.81, 5.7, 6.9, 7.8], "r²SCAN+rVV10": [-0.05, 0.85, 5.2, 6.5, 7.4], "optB88-vdW": [0.09, 0.92, 4.5, 5.9, 7.0], "RPBE": [0.26, 1.01, 3.5, 5.1, 6.3], "bonds_at_the_saddle": "C–H 1.51 Å", "log10_prefactor": 14.0}]}, "the_precursor_alone": {"about": "One dose and purge of the precursor on the clean face at 400 °C, in rev-vdW-DF2's simulation.", "gases_given_off_less_taken_up_per_nm2": {"H2(g)": 11, "CO(g)": 6.3, "Ni(acac)2(g)": -1.6, "CH2CO(g)": 0.056}, "left_on_each_nm2": {"C2*": 4.7, "C*": 0.093}, "one_of_its_routes": "Ni(acac)2(g) → Ni(s) + 4 CO(g) + 7 H2(g) + 3 C2*", "steps": [{"step": "Ni(acac)2(g) → Ni(acac)2*", "values": "as above"}, {"step": "Ni(acac)2* → Ni(CH3C(O)CHC(CH2)O)(acac)* + H*", "values": "as above"}, {"step": "Ni(CH3C(O)CHC(CH2)O)(acac)* → Ni(acac)* + CH3C(O)CHC(CH2)O*", "values": "as above"}, {"step": "Ni(acac)* → Ni(CH3C(O)CHC(CH2)O)* + H*", "values": "as above"}, {"step": "Ni(CH3C(O)CHC(CH2)O)* → Ni* + CH3C(O)CHC(CH2)O*", "values": "as above"}, {"step": "CH3C(O)CHC(CH2)O* → CH2C(O)CHC(CH2)O* + H*", "times": "2", "values": "as above"}, {"step": "CH2C(O)CHC(CH2)O* → CH2C(O)CHCO* + CH2*", "times": "2", "values": "as above"}, {"step": "CH2C(O)CHCO* → CH2C(CH)O* + CO*", "times": "2", "values": "as above"}, {"step": "CH2C(CH)O* → CH2CO* + CH*", "times": "2", "values": "as above"}, {"step": "CH2CO* → CHCO* + H*", "times": "2", "values": "as above"}, {"step": "CHCO* → CO* + CH*", "times": "2", "values": "as above"}, {"step": "CO* → CO(g)", "times": "4", "values": "as above"}, {"step": "CH2* → CH* + H*", "times": "2", "values": "as above"}, {"step": "2 CH* → C2H2*", "times": "3", "values": "as above"}, {"step": "C2H2* → CHC* + H*", "times": "3", "values": "as above"}, {"step": "CHC* → C2* + H*", "times": "3", "rev-vdW-DF2": [0.51, 1.3, 1.0, 3.1, 4.7], "r²SCAN+rVV10": [0.42, 1.28, 1.2, 3.3, 4.8], "optB88-vdW": [0.53, 1.35, 0.4, 2.6, 4.2], "RPBE": [0.57, 1.35, 0.4, 2.7, 4.3], "bonds_at_the_saddle": "C–H 1.46 Å", "log10_prefactor": 14.5}, {"step": "2 H* → H2*, with no saddle by assumption", "times": "7", "values": "as above"}, {"step": "H2* → H2(g)", "times": "7", "values": "as above"}, {"step": "Ni* → Ni(s)", "values": "as above"}]}, "by_thermodynamics": {"about": "Each reactant's most favourable overall reaction by itself or with the film, whatever its rate, among the calculated solids and this network's gases, by rev-vdW-DF2's free energy at 300 °C.", "Ni(acac)2": {"reaction": "Ni(acac)2(g) → Ni(s) + 9/2 C(s) + 2 CO2(g) + 7/2 CH4(g)", "electronic energy, and free energy at 200, 300 and 400 °C with each gas at 1 bar, in eV": {"rev-vdW-DF2": [-2.75, -5.83, -6.41, -6.97], "r²SCAN+rVV10": [-2.54, -5.63, -6.2, -6.77], "optB88-vdW": [-2.71, -5.79, -6.37, -6.93], "RPBE": [-3.05, -6.14, -6.71, -7.27]}, "agreement": "The functionals agree on the sign at 300 °C, where they differ by up to 0.51 eV, or 8% of its mean size."}, "AlH3(N(CH3)3)": {"reaction": "AlH3(N(CH3)3)(g) → AlN(s) + 3 CH4(g)", "electronic energy, and free energy at 200, 300 and 400 °C with each gas at 1 bar, in eV": {"rev-vdW-DF2": [-4.87, -5.97, -6.21, -6.44], "r²SCAN+rVV10": [-5.29, -6.39, -6.63, -6.86], "optB88-vdW": [-4.94, -6.04, -6.27, -6.5], "RPBE": [-4.98, -6.09, -6.32, -6.55]}, "agreement": "The functionals agree on the sign at 300 °C, where they differ by up to 0.42 eV, or 7% of its mean size."}}, "decomposition_in_the_gas": {"method": "Single points in Gaussian bases in our DFT code, on PBE0-D3(BJ) structures, for the single steps that a search with the learned potential OrbMol-v2 found likeliest. Saddles have transition-state theory's rates, and bonds that break without one a ceiling, from rejoining at every collision. The rates are for 10 Pa of the vapour in 100 Pa of N2, and are forward ones alone, so less is lost where the products rejoin. Surfaces, chains and routes of several steps aren't counted, and can be far faster. Against 5 measured rates of silanes' and aluminium alkyls' eliminations at high pressure, the rates were off by a mean factor of 18.1 in ωB97M-V, 19.8 in PBE0-D3(BJ) and 86.0 in r²SCAN-D4. As free-energy barriers, in ωB97M-V, 8 differences between them of over 0.2 eV (0.68 on average) were 29% off, and 100% had the right sign. So ωB97M-V missed our pass mark (tenfold, with differences under 50% off and 85% right in sign). No transition metal's rate was checked, nor the slowing at low pressure. These rates aren't in the simulation.", "Ni(acac)2": {"fastest_at_400_°C": "Ni(acac)2 → Ni(acac)(CH3) + CH3C(O)CHCO", "doubts": ["Some of these results are doubtful; see the notes after them."], "log10 of a ceiling on the calculated channels' forward rate per second at 200, 300 and 400 °C": {"ωB97M-V": [-10.2, -6.0, -3.0], "PBE0-D3(BJ)": [-9.4, -5.3, -2.4], "r²SCAN-D4": [-10.0, -4.3, -0.3], "ωB97M(2)": [-12.4, -6.2, -1.9], "CCSD(T)": [-10.5, -4.7, -0.6]}, "notes_on_the_results": {"doubts": ["The fastest channel, Ni(acac)2 → Ni(acac)(CH3) + CH3C(O)CHCO, needs a change of spin, so its real rate may be lower by many powers of ten.", "ωB97M-V's barrier of Ni(acac)2 → Ni(acac)(CH3) + CH3C(O)CHCO is 31 kJ/mol above CCSD(T)'s 192 (both electronic), so the main value is unsure."]}}, "AlH3(N(CH3)3)": {"fastest_at_400_°C": "AlH3(N(CH3)3) → AlH3 + N(CH3)3", "log10 of a ceiling on the calculated channels' forward rate per second at 200, 300 and 400 °C": {"ωB97M-V": [2.3, 4.2, 5.3], "PBE0-D3(BJ)": [2.3, 4.2, 5.3], "r²SCAN-D4": [2.0, 4.1, 5.2], "ωB97M(2)": [2.2, 4.2, 5.3], "CCSD(T)": [2.1, 4.1, 5.3]}}}}, "simulated_growth": {"about": "Simulated every 25 °C. Growth is the metal's atoms a nm² in the last cycle, and counts from 0.15. It's unlimited, as in chemical vapour deposition, if it's over 30 or if a dose of the precursor by itself still deposits over a quarter as much after 200 to 1,900 s of it, on the shared steps, which lack any traps or routes that this cycle's add. That deposit may then still be changing, by tenfold or more. What one reactant deposits otherwise is named at about that share, and etching is a net loss of the metal. Such rates assume an endless supply of gas. Self-limited growth needn't be saturated, since the cycle may clear the residues that stop a reactant by itself. A window is where growth is self-limited, the metal's share of the deposit is within 9 at.% of the film's, the precursor doesn't go on depositing with its residues, and no foreign solid is named. One is named only if it's favoured at the end of every dose (in unlimited growth, of the precursor's), among the elements and the incomplete set of compounds, nearly all binary, that were calculated. The face also has to hold over one atom a nm² of each of its foreign elements, even if only in whole ligands, so a solid may be favoured within a window too. Of several, the one that gains most for each of its atoms is named, though another may be more stable. All four functionals put every checked deposition from a halide, a carbonyl or RuO4 too far uphill, by about half of its enthalpy's mean size, so a lack of growth, or etching, may be false even where they agree.", "doubt": "With no Hubbard U, rev-vdW-DF2 forms NiO from its elements with a static energy of -1.50 eV, 40% less in size than r²SCAN+rVV10's -2.51, so it may miss an oxide. The precursor's carbon has no sink in the model's main runs, so any that stays shuts the face, and limits the growth by assumption. A lack of deposition by the precursor alone, or a window's upper end, is therefore no sign that it's stable. In the other limit, if its carbon can also become graphite with no barrier, which may be too easy, the precursor alone first goes on depositing at 225 °C in rev-vdW-DF2. Only bare C atoms and chains become graphite, so any other fragments can jam the face, and delay that by over 100 K.", "rev-vdW-DF2": {"outcomes": {"50 °C": "the cycles deposit an excess of the co-reactant's metal, with solid C favoured; the co-reactant by itself, from the clean face, goes on depositing its own metal", "75 °C": "the cycles deposit an excess of the co-reactant's metal, with solid NiAl favoured; the co-reactant by itself, from the clean face, goes on depositing its own metal", "100 °C": "the cycles deposit an excess of the co-reactant's metal, with solid Al2O3 favoured; the co-reactant by itself, from the clean face, goes on depositing its own metal", "125 to 175 °C": "the cycles deposit an excess of the co-reactant's metal, with solid AlN favoured; the co-reactant by itself, from the clean face, goes on depositing its own metal", "200 °C": "the cycles deposit an excess of the co-reactant's metal, with solid Al2O3 favoured; the co-reactant by itself, from the clean face, goes on depositing its own metal", "225 °C": "the cycles deposit an excess of the co-reactant's metal, off the film's composition, with solid Al2O3 favoured; the co-reactant by itself, from the clean face, goes on depositing its own metal", "250 to 475 °C": "the cycles deposit an excess of the co-reactant's metal, off the film's composition, with solid NiAl favoured; the co-reactant by itself, from the clean face, goes on depositing its own metal", "500 to 650 °C": "the cycles deposit an excess of the co-reactant's metal, off the film's composition, with solid C favoured; the co-reactant by itself, from the clean face, goes on depositing its own metal"}, "°C": [100, 150, 200, 250, 300, 350, 400], "Ni in a cycle": [0, 0, 0.073, 0.35, 0.43, 0.47, 0.49], "Al in a cycle": [430, 12000, 170000, 1400000, 8300000, 11000000, 11000000], "Ni from the precursor alone, with no sink for its carbon": [0, 0, 0, 0, 0, 0, 0], "Ni from the precursor alone, if its residues can form solids, and its carbon graphite, with no barrier": [0, 0, 0.069, 2.1, 30, 280, 1900], "atoms from AlH3(N(CH3)3) alone, in one dose after a long exposure of the clean face": [430, 12000, 170000, 1400000, 8300000, 11000000, 11000000], "C left in broken ligands by its first dose": [9.5, 9.5, 9.4, 9.0, 9.5, 9.5, 9.5]}, "r²SCAN+rVV10": {"outcomes": {"50 °C": "no growth of Ni, with solid NiAl favoured; the co-reactant by itself, from the clean face, goes on depositing its own metal", "75 °C": "the cycles deposit an excess of the co-reactant's metal, with solid C favoured; the co-reactant by itself, from the clean face, goes on depositing its own metal", "100 °C": "the cycles deposit an excess of the co-reactant's metal, off the film's composition, with solid C favoured; the co-reactant by itself, from the clean face, goes on depositing its own metal", "125 to 150 °C": "the cycles deposit an excess of the co-reactant's metal, off the film's composition, with solid Al2O3 favoured; the co-reactant by itself, from the clean face, goes on depositing its own metal", "175 to 275 °C": "the cycles deposit an excess of the co-reactant's metal, off the film's composition, with solid AlN favoured; the co-reactant by itself, from the clean face, goes on depositing its own metal", "300 to 425 °C": "the cycles deposit an excess of the co-reactant's metal, off the film's composition, with solid NiAl favoured; the co-reactant by itself, from the clean face, goes on depositing its own metal", "450 to 650 °C": "the cycles deposit an excess of the co-reactant's metal, with solid NiAl favoured; the co-reactant by itself, from the clean face, goes on depositing its own metal"}, "°C": [100, 150, 200, 250, 300, 350, 400], "Ni in a cycle": [0.26, 0.49, 0.2, 0.62, 0.59, 0.47, 0.25], "Al in a cycle": [39, 1500, 25000, 250000, 1700000, 8600000, 11000000], "Ni from the precursor alone, with no sink for its carbon": [0, 0, 0, 0, 0, 0, 0], "Ni from the precursor alone, if its residues can form solids, and its carbon graphite, with no barrier": [0, 0.014, 0.41, 8.4, 110, 990, 6300], "atoms from AlH3(N(CH3)3) alone, in one dose after a long exposure of the clean face": [38, 1500, 25000, 250000, 1700000, 8600000, 11000000], "still_changing_in_the_last_cycle": "175 °C", "C left in broken ligands by its first dose": [8.1, 9.5, 9.5, 9.5, 9.5, 9.5, 9.5], "at_50_°C_where_the_cycles_give_no_growth": {"left_on_each_nm2": {"Al*": 15, "H*": 14, "Al(N(CH3)3)*": 3.4, "CO*": 1.1}, "most_limiting_step": "Al(N(CH3)3)* → Al* + N(CH3)3*, in the dose and purge of AlH3(N(CH3)3). Its barrier on the bare face is 1.04 eV. Made ten times faster both ways, it raises the growth a few cycles later from 0.032 to 0.1, the most of 16 tried that pile up no residue. Over the last 20 of 200 more cycles the mean growth is 0.082 with that haste, and 0.026 without."}}, "optB88-vdW": {"outcomes": {"50 to 75 °C": "the cycles deposit an excess of the co-reactant's metal, with solid C favoured; the co-reactant by itself, from the clean face, goes on depositing its own metal", "100 to 175 °C": "the cycles deposit an excess of the co-reactant's metal, with solid Al2O3 favoured; the co-reactant by itself, from the clean face, goes on depositing its own metal", "200 °C": "the cycles deposit an excess of the co-reactant's metal, off the film's composition, with solid Al2O3 favoured; the co-reactant by itself, from the clean face, goes on depositing its own metal", "225 to 400 °C": "the cycles deposit an excess of the co-reactant's metal, off the film's composition, with solid NiAl favoured; the co-reactant by itself, from the clean face, goes on depositing its own metal", "425 to 650 °C": "the cycles deposit an excess of the co-reactant's metal, off the film's composition, with solid C favoured; the co-reactant by itself, from the clean face, goes on depositing its own metal"}, "°C": [100, 150, 200, 250, 300, 350, 400], "Ni in a cycle": [0, 0.011, 0.18, 0.35, 0.44, 0.54, 0.6], "Al in a cycle": [2400, 56000, 650000, 4800000, 12000000, 11000000, 11000000], "Ni from the precursor alone, with no sink for its carbon": [0, 0, 0, 0, 0, 0, 0], "Ni from the precursor alone, if its residues can form solids, and its carbon graphite, with no barrier": [0, 0.018, 0.35, 8.0, 100, 850, 5300], "atoms from AlH3(N(CH3)3) alone, in one dose after a long exposure of the clean face": [2400, 56000, 650000, 4800000, 12000000, 11000000, 11000000], "still_changing_in_the_last_cycle": "50 °C", "C left in broken ligands by its first dose": [9.7, 9.5, 9.4, 9.4, 9.5, 9.5, 9.5]}, "RPBE": {"outcomes": {"50 to 200 °C": "the cycles deposit an excess of the co-reactant's metal, with solid NiAl favoured; the co-reactant by itself, from the clean face, goes on depositing its own metal", "225 °C": "the cycles deposit an excess of the co-reactant's metal, with solid AlN favoured; the co-reactant by itself, from the clean face, goes on depositing its own metal", "250 to 650 °C": "the cycles deposit an excess of the co-reactant's metal, with solid NiAl favoured; the co-reactant by itself, from the clean face, goes on depositing its own metal"}, "°C": [100, 150, 200, 250, 300, 350, 400], "Ni in a cycle": [0, 0, 0, 0, 0, 0, 0], "Al in a cycle": [94, 3200, 51000, 480000, 3100000, 11000000, 11000000], "Ni from the precursor alone, with no sink for its carbon": [0, 0, 0, 0, 0, 0, 0], "Ni from the precursor alone, if its residues can form solids, and its carbon graphite, with no barrier": [0, 0, 0, 0, 0, 0, 0], "atoms from AlH3(N(CH3)3) alone, in one dose after a long exposure of the clean face": [94, 3200, 51000, 480000, 3100000, 11000000, 11000000], "C left in broken ligands by its first dose": [0, 0, 0, 0, 0, 0, 0]}, "rev-vdW-DF2, if every adsorbate crowds every other": {"50 to 650 °C": "no growth of Ni, with solid NiAl favoured"}}, "one_simulated_cycle": {"about": "Cycle 44 of rev-vdW-DF2's simulation at 225 °C, on each nm². Only the largest amounts are given.", "doses": [{"dose": "Ni(acac)2", "gases_given_off_less_taken_up": {"H2(g)": 1.3, "CO(g)": 0.85, "Ni(acac)2(g)": -0.25, "HCN(g)": 0.017, "N(CH3)3(g)": 0.0064}, "left_after_its_purge": {"Al*": 15, "AlH*": 6.1, "CO*": 3.0, "CHC*": 2.5, "C2*": 0.58, "Al(N(CH3)3)*": 0.11}}, {"dose": "AlH3(N(CH3)3)", "gases_given_off_less_taken_up": {"H2(g)": 790000, "AlH3(N(CH3)3)(g)": -520000, "N(CH3)3(g)": 520000, "C2H4(g)": 1.3, "HCN(g)": 0.56, "CO(g)": 0.13, "CH4(g)": 0.052}, "left_after_its_purge": {"Al*": 15, "AlH*": 6.1, "CO*": 2.9, "CHC*": 1.7, "C2*": 0.68, "Al(N(CH3)3)*": 0.11}}]}, "simulated_window_up_to_400_°C": {"rev-vdW-DF2": "none", "r²SCAN+rVV10": "none", "optB88-vdW": "none", "RPBE": "none", "agreement": "No functional has one.", "rev-vdW-DF2, if every adsorbate crowds every other": "none", "rev-vdW-DF2, if the steps whose tops weren't found have no barrier": "none"}}